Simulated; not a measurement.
{"formula": "Nb3V3Sb2", "space_group": "R32", "property": "orbital make-up of the electronic states", "method": {"name": "r²SCAN, with Löwdin's projections of the states", "program": "our DFT code", "known_error": "In our tests on 61 crystals, our DFT code and VASP agreed within 0.05 eV on a centre and 1 point on a share nine times in ten, but another choice of orbitals often changes a share by 10 to 60% of itself, and typically moves a centre by 0.1 eV, or by 0.3 for an early metal's d and 0.7 for a metal's p."}, "notes": ["Our DFT code projects the states on free atoms' orbitals, made orthogonal by Löwdin's method, and our own script averages over energy, so counts and shares are approximate.", "A shell's centre is the mean energy of the middle 80% of its filled states, over all its element's atoms, and its marks are the means around their 10% and 90% points. Its count includes its share of the bonds, so a formally empty shell has one too.", "Energies are from the Fermi level, and states are counted down to −17 eV. A shell may have gaps between its marks, so its centre is a mean and needn't be a level. Weight in a distant band can pull a mark far out, and the centre too.", "Densities of states are of both spins, and are converged to about 5%, except beside narrow peaks and in dips. Those at the Fermi level are averaged over about 0.1 eV, so beside a steep edge they take in its tail.", "The rest of the states lies in shells that aren't named, such as most elements' outer s, or in no orbital, as between the atoms. Most metals' empty p shells aren't projected on, so their neighbours' counts and shares take in part of that weight.", "These states are calculated without spin–orbit coupling, which would split Sb 5p."], "values": {"filled_shells": {"Nb 4d": {"electrons_per_atom": 4.5, "centre_eV": -2.0, "lower_mark_eV": -5.1, "upper_mark_eV": -0.5}, "V 3d": {"electrons_per_atom": 4.0, "centre_eV": -1.38, "lower_mark_eV": -3.7, "upper_mark_eV": -0.3}, "Sb 5s": {"electrons_per_atom": 1.4, "centre_eV": -10.73, "lower_mark_eV": -11.2, "upper_mark_eV": -8.4}, "Sb 5p": {"electrons_per_atom": 3.5, "centre_eV": -4.31, "lower_mark_eV": -5.7, "upper_mark_eV": -2.0}}, "states_at_the_fermi_level_per_eV_per_atom": 0.42, "mean_states_per_eV_per_atom_in_ranges_from_the_fermi_level": {"−1.5 to 0 eV": 1.12, "−0.3 to 0 eV": 1.01, "0 to 0.3 eV": 0.34, "0 to 1.5 eV": 0.64}, "shares_at_the_fermi_level_percent": {"V 3d": 63, "Nb 4d": 31, "Sb 5p": 1, "the rest": 5}, "states_at_the_fermi_level_per_eV_per_atom_of_its_element": {"Nb 4d": 0.34, "V 3d": 0.71, "Sb 5s": 0.003, "Sb 5p": 0.021}}, "structure": {"cell": {"a": 7.249, "c": 8.8}, "sites": [["Nb", "9d", 0.2465, 0, 0], ["V", "9e", 0.7426, 0, 0.5], ["Sb", "6c", 0, 0, 0.2608]], "relaxed_in": "r²SCAN", "starting_structure": "a calculated one from the Open Quantum Materials Database"}, "ground_state": {"method": "r²SCAN", "program": "our DFT code", "energy_above_hull_meV_per_atom": 45, "magnetic_order": "none"}, "notes_on_the_results": {"notes": ["Within 1.5 eV of the Fermi level the density of states, per eV and atom and averaged over about 0.1 eV, is highest (1.54) at −0.70 eV. It stays above half of that from −1.08 to −0.12 eV. Within 1.5 eV of the Fermi level it is lowest (0.32) at +0.10 eV."]}, "run_times": {"this_property": ["Our DFT code, r²SCAN single point with density of states (8 atoms, 7×7×7 k-mesh, 13×13×13 k-mesh for the density of states): 23 s on 16 vCPUs (AMD EPYC)."]}}